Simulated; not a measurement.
{"formula": "TaV2", "space_group": "Fd-3m", "property": "surface energy and work function", "of": {"face": "(3 1 1)", "terminations": ["Ta, with 3 V at 0.27 Å beneath it as cut", "V, with Ta at 0.80 Å beneath it as cut"]}, "method": {"name": "r²SCAN on a slab", "program": "dft", "known_error": "In our r²SCAN tests, work functions were 0.2 eV too low on average and up to 0.7 (37 faces of 16 crystals), and five elements' mean surface energies within 21% of measurement; compounds' are untested."}, "notes": ["The surface stress is rough: in our test on one face of a metal, it went from 0.8 to 1.9 N/m with the mesh and the thickness.", "The cut breaks 35.9 Ta–V (2.94 Å), 16.8 V–V (2.51 Å) and 7.2 Ta–Ta (3.07 Å) bonds per nm², for the two new faces together.", "The slab's two sides differ, so its energy and stress are their means, and any pair of numbers is in the order of the terminations.", "The slab is bare and stoichiometric. A learned potential (PET-OMat) chose its cut and starting positions, from which r²SCAN relaxed it, with its middle held. A reconstruction may have been missed, and no other thickness was tried.", "The values leave out spin–orbit coupling.", "The remaining notes are on the crystal's structure and ground state.", "A real form can lie above another if it is made at high pressure or temperature. DFT can also misrank two forms, as r²SCAN puts rutile above anatase, and hcp Co above bcc."], "values": {"mean_surface_energy_J_per_m2": 2.87, "work_function_eV": [4.01, 3.96], "mean_tensile_surface_stress_averaged_over_directions_N_per_m": 2.9, "outer_atoms_move_out_from_slab_middle_A": [{"Ta": -0.23}, {"V": -0.16}]}, "structure": {"origin_choice": 2, "cell": {"a": 7.099}, "sites": [["Ta", "8a", 0.125, 0.125, 0.125], ["V", "16d", 0.5, 0.5, 0.5]], "relaxed_in": "r²SCAN", "starting_structure": "a measured one from the Crystallography Open Database", "slab": {"atoms": 30, "thickness_A": 10.7, "surface_cell": {"a": 5.02, "b": 8.69, "gamma": 106.8}}}, "ground_state": {"method": "r²SCAN", "program": "dft", "energy_above_hull_meV_per_atom": 15, "magnetic_order": "none"}, "notes_on_the_results": {"notes": ["Another cut of this face gives 2.85 J/m².", "The remaining notes are on the crystal's structure and ground state.", "The crystal lies 15 meV per atom above another structure of this formula, one built by analogy in space group P6_3/mmc."]}, "run_times": {"this_property": ["The learned potential PET-OMat, screening and relaxations of candidate slabs, 3 runs (at most 112 atoms): from 47 s (1 face) to 2.6 min (7 faces) on 16 vCPUs (AMD EPYC), summing to 4.6 min.", "r²SCAN relaxation in a fixed cell, 5 runs (cell with vacuum): from 97 s (24 atoms, 64 k-points, 5 steps) to 17 min (60 atoms, 20 k-points, 10 steps) on 16 vCPUs (AMD EPYC), summing to 44 min.", "r²SCAN single point, 7 runs: from 42 s (24 atoms, 121 k-points, cell with vacuum) to 3.0 min (60 atoms, 42 k-points, cell with vacuum) on 16 vCPUs, summing to 11 min.", "r²SCAN single point, 3 runs (6 atoms): from 68 s (1,936 k-points) to 3.9 min (3,751 k-points) on 4 vCPUs (Intel Xeon), summing to 6.5 min.", "Together these used 16 vCPU-hours.", "These runs were for 5 cuts of its faces together."]}}